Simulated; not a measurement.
{"formula": "Ta4Nb3Mo", "space_group": "P4/mmm", "property": "optical response and colour of a metal", "method": {"name": "r²SCAN", "program": "dft", "known_error": "In our tests on 21 metals, its reflectance near 633 nm missed the measured one by 4 percentage points in the median, but by 19 to 28 in copper, TiN and AuAl₂, and in an earlier test by 38 in VN."}, "notes": ["The spectrum is that of independent particles, without local fields or spin–orbit coupling. The free electrons' damping isn't calculated, but taken as 0.1 eV. The transitions between bands are smeared by 0.1 eV, and their lifetimes, which would smooth peaks and dips, are left out.", "A reflectance is a flat surface's at normal incidence, and the colour is that of its mirror reflection in daylight. They and ε are means over polarisations. The film is free-standing and has that mean ε, and the sunlight is AM1.5G. The sphere is far smaller than the wavelength, and a value for a range is a mean over photon energy. The dip is the lowest clear local minimum from 390 to 750 nm, and its place is only rough.", "The lowest plasmon is taken as the first energy at which ε₁ rises through zero with an ε₂ under 2, or under 5 if that zero is sharp. The strongest peak of energy loss can lie far higher. Over 8 eV ε₁ often grazes zero, so the plasmon can be many eV wide, and another zero could have counted. Its energy hasn't been tested against measurement."], "values": {"unscreened_plasma_energy_of_free_electrons_eV": 7.67, "least_unscreened_plasma_energy_over_polarisations_eV": 6.68, "polarisation_of_plasmon_and_onset": "across c", "lowest_plasmon_eV": 14.09, "interband_onset_eV": null, "reflectance_percent": {"450 nm": 50, "550 nm": 47, "633 nm": 53, "650 nm": 55}, "permittivity_at_633_nm": {"ε1": -3.1, "ε2": 14}, "dip_in_reflectance": {"wavelength_nm": 550, "reflectance_percent": 47}, "interband_ε2": {"0.5 eV": 49, "0.75 eV": 16, "1 eV": 11, "1.25 eV": 11, "1.5 eV": 12, "2 eV": 14, "3 eV": 19, "5 eV": 21}, "plasmonic_quality_−ε1/ε2_at_633_nm": 0.21, "colour_CIELAB": {"L*": 75, "a*": 4, "b*": -2, "C*": 4}, "sunlight_absorbed_by_an_opaque_piece_percent": 33, "daylight_through_a_10_nm_film_percent": 28, "width_of_hyperbolic_range_eV": 0.0, "absorption_of_a_small_sphere_in_water_um2_per_um3": {"400 to 700 nm": 14, "700 to 1350 nm": 4.9}, "mean_interband_ε2_from_800_to_2500_nm": 16}, "structure": {"cell": {"a": 3.272, "c": 13.209}, "sites": [["Ta", "2g", 0, 0, 0.1267], ["Ta", "2g", 0, 0, 0.3814], ["Nb", "1c", 0.5, 0.5, 0], ["Nb", "2h", 0.5, 0.5, 0.252], ["Mo", "1d", 0.5, 0.5, 0.5]], "relaxed_in": "r²SCAN", "starting_structure": "a calculated one from the Alexandria database"}, "ground_state": {"method": "r²SCAN", "program": "dft", "energy_above_hull_meV_per_atom": 22, "magnetic_order": "none"}, "notes_on_the_results": {"notes": ["The free electrons' plasma energy is 7.67 eV (8.1 across c and 6.7 along c). The plasmon is given for light polarised across c, where the crystal conducts best. That polarisation's ε₁ first rises through zero at 2.13 eV, but with an ε₂ of 14 that is too damped to count as a plasmon. The lowest zero that is sharp, or has little loss, is the plasmon at 14.09 eV.", "Up to 8 eV, the mean ε₂ of the transitions between bands has local peaks of 19 at 2.9 eV and 22 at 4.9 eV. For light polarised across c, the ε₂ of the transitions between bands is already over 1 at 0.3 eV, the lowest energy that is looked at, so no onset is given. A clear window, in which it stays under 1 just above the plasmon, is looked for only where the plasmon lies under 5 eV.", "At 633 nm, depending on the polarisation, it reflects 54% across c and 50% along c, a contrast of 4 points.", "Between 0.5 and 5 eV, a small sphere of it in water absorbs with its most prominent peak at 4.32 eV, where its cross-section for each volume is 28 μm² per μm³ and ε is 1.3 + 14i for the polarisation that absorbs most. The sphere's plasmon needs ε₁ near −3.5 and a small ε₂.", "From 3.16 eV to 3.41 eV, ε₁ is negative for one polarisation and positive for another, and that is the widest of several such stretches. But to count as hyperbolic it has to be larger in size than ε₂ in both, and no such range is 0.05 eV wide. Within that stretch it comes nearest at 3.28 eV, where ε is −0.27 + 17i across c and 0.77 + 17i along c."]}, "run_times": {"this_property": ["r²SCAN single point with independent-particle optics (8 atoms, 400 k-points, 138 bands, k·p interpolation between the k-points): 2.1 min on 4 vCPUs (AMD EPYC)."]}}